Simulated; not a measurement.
{"formula": "C10H20O3S2", "space_group": "P-1", "property": "effective masses", "method": {"name": "r²SCAN+rVV10 without spin–orbit coupling or phonons, as the bare bands' conductivity masses, averaged over each edge's carriers at 300 K", "program": "The DFT code and BoltzTraP2 26.3.1"}, "notes": ["A carrier's mass is the harmonic mean over directions.", "The distance to the next band is the least at one k-point, among the states within 0.1 eV of the edge.", "Coordinates of k are in the reciprocal axes of the conventional cell.", "The remaining notes are on the crystal's structure and ground state.", "In a crystal of molecules, the gap in r²SCAN+rVV10 was typically 35 to 45% narrower than by G₀W₀ in our tests."], "structure": {"cell": {"a": 7.058, "b": 9.023, "c": 9.894, "alpha": 80.3, "beta": 86.04, "gamma": 74.28}, "sites": [["C", "2i", 0.0233, 0.1541, 0.3075], ["C", "2i", 0.0408, 0.142, 0.1554], ["C", "2i", 0.0731, 0.7123, 0.3259], ["C", "2i", 0.1983, 0.5711, 0.4121], ["C", "2i", 0.2227, 0.5933, 0.9907], ["C", "2i", 0.2241, 0.1868, 0.7887], ["C", "2i", 0.2766, 0.4951, 0.8771], ["C", "2i", 0.3899, 0.3171, 0.4025], ["C", "2i", 0.3931, 0.2305, 0.8425], ["C", "2i", 0.4138, 0.1757, 0.3338], ["H", "2i", 0.0199, 0.7251, 0.6746], ["H", "2i", 0.0428, 0.8111, 0.3831], ["H", "2i", 0.0854, 0.904, 0.6413], ["H", "2i", 0.1042, 0.0207, 0.1412], ["H", "2i", 0.0892, 0.5776, 0.0472], ["H", "2i", 0.1357, 0.2109, 0.1002], ["H", "2i", 0.1294, 0.5464, 0.5133], ["H", "2i", 0.1519, 0.7425, 0.2298], ["H", "2i", 0.1349, 0.1461, 0.8752], ["H", "2i", 0.1531, 0.516, 0.809], ["H", "2i", 0.2823, 0.0905, 0.7296], ["H", "2i", 0.3386, 0.5964, 0.4278], ["H", "2i", 0.341, 0.5599, 0.0642], ["H", "2i", 0.3629, 0.2894, 0.5133], ["H", "2i", 0.401, 0.5241, 0.8152], ["H", "2i", 0.4045, 0.2091, 0.2226], ["H", "2i", 0.4774, 0.2796, 0.7573], ["H", "2i", 0.4392, 0.9008, 0.6452], ["H", "2i", 0.4923, 0.1248, 0.8958], ["H", "2i", 0.4724, 0.646, 0.6131], ["O", "2i", 0.1052, 0.3171, 0.7046], ["O", "2i", 0.2329, 0.4402, 0.3431], ["O", "2i", 0.3326, 0.3356, 0.9391], ["S", "2i", 0.1945, 0.7985, 0.9297], ["S", "2i", 0.2505, 0.0533, 0.3962]], "relaxed_in": "r²SCAN+rVV10", "starting_structure": "a measured one from the Crystallography Open Database"}, "values": {"electron_mass_mₑ": 5.7, "electron_masses_by_direction_mₑ": {"at 3° from [1−11]": 2.4, "at 2° from [1−1−1]": 13, "at 15° from [110]": 40}, "electron_density_of_states_mass_mₑ": 8.2, "effective_density_of_conduction_states_at_300_K_per_cm3": 5.9e+20, "conduction_bottom_at": "near k = (0.33, 0.25, −0.08)", "distance_to_the_next_conduction_band_eV": 0.2, "hole_mass_mₑ": 4.3, "hole_masses_by_direction_mₑ": {"at 28° from [10−1]": 2.5, "at 10° from [101]": 3.5, "at 4° from the normal to the ac plane": 48}, "hole_density_of_states_mass_mₑ": 5.1, "effective_density_of_valence_states_at_300_K_per_cm3": 2.9e+20, "valence_top_at": "zone-boundary point k = (0, 0, 0.5)", "distance_to_the_next_valence_band_eV": 0.06}, "ground_state": {"method": "r²SCAN+rVV10", "program": "dft", "energy_above_hull_meV_per_atom": 162, "magnetic_order": "none"}, "notes_on_the_results": {"on_the_method": {"known_error": "We have no test on crystals of molecules or on bands as narrow as its electrons' and holes', whose masses depend strongly on the functional, and whose real carriers often hop as small polarons."}}, "run_times": {"this_property": ["r²SCAN+rVV10 single point with band energies, 6 runs (70 atoms, 18 k-points): from 10 s (bands at 1 k-point) to 1.7 min (bands at 320 k-points) on 16 vCPUs (Intel Xeon), summing to 5.1 min.", "BoltzTraP2, band interpolation and Boltzmann transport (70 atoms, 7 bands, 421 irreducible k-points): 6 s on 4 vCPUs (AMD EPYC).", "Together these used 82 vCPU-minutes."]}}